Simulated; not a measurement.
{"subject": "Diffusion of one Cu adatom on monolayer MoS₂", "series": ["Adatoms on monolayer MoS₂, in which the adatom changes", "Cu adatoms on free-standing monolayers, in which the monolayer changes"], "substrate": "The cell has Mo₁₆S₃₂ and one adatom, in 12.69 × 12.69 Å at 60°, and is 18.6 Å high. The sheet is free-standing, with no atom held, and its unstrained r²SCAN+rVV10 lattice constant is 3.172 Å. The clean slab was relaxed in each semilocal method, also from one random shake, which found nothing lower by over 0.02 eV.", "method": {"r²SCAN+rVV10": "Plane-wave PAW in the DFT code, with a cutoff of 450 eV (the middle of a smooth one), 2 × 2 k-points centred on Γ, Gaussian smearing of 0.01 eV extrapolated to zero, and a dipole correction. Spin is collinear, with a free moment. Each site and saddle is converged to 0.03 eV/Å on DFT's own forces, and each saddle's DFT curvature along its path is negative or nearly zero, unless a doubt says otherwise. Forces had an SCF tolerance of 1e-6 eV an atom, which is looser than the default. Each energy had the default, and the program's search for lower electronic states.", "rev-vdW-DF2": "Converged in the same way at its own lattice constant (-0.1%), with a cutoff of 420 eV. Its points began at r²SCAN+rVV10's, and it had no search of its own for other sites or paths.", "PBEsol": "Converged in the same way at its own lattice constant (-1.0%), with a cutoff of 420 eV. Its points began at r²SCAN+rVV10's, and it had no search of its own for other sites or paths.", "HSE06+D3(BJ)": "Single points on r²SCAN+rVV10's structures, at 420 eV, with the search for lower electronic states. D3 has its published weights, under which its coefficients can jump along a path, so the barriers are HSE06's without it. Only each route's highest saddle was repeated.", "search": "The learned potential PET-MAD-S v1.6.0, corrected to this case's 14 r²SCAN+rVV10 points, proposed the structures. From 6 unlike places it found 2 sites and traced 2 paths between sites. Exchange with the surface's atoms isn't covered. Every energy here is DFT's, but which sites a saddle joins, and the stability of each point in other directions, rest on that corrected potential.", "left_out": "The energies have no zero-point or thermal part, and no spin–orbit coupling. The cell is neutral, and the surface has no defects but those named."}, "known_errors": ["Against 87 measured barriers on flat faces, mostly of metals, r²SCAN+rVV10's median error is 26% (0.08 eV), more often too high than too low, which misses our mark of 20%. Between cases that share an adatom or a substrate and differ by over 0.1 eV, it has the right order in 169 of 186 pairs, with a mean error of 47% of the mean difference. The measurements have errors too, and those of different laboratories sometimes differ severalfold. Only 9 of them aren't on metals (Ge(001), Si(001), TiO2(110), graphene), and there the median error is 31% (0.09 eV), or 26% in PBEsol.", "Against 26 measured adsorption energies of metal atoms, nearly all on metals, r²SCAN+rVV10's median error is 26% (0.53 eV; always guessing the measured median gives 15%), and it binds too strongly in 21. That misses our mark of 10%.", "A harder search from other starts, begun on another potential, was made for 10 random cases of this sort. It changed 1 of 8 barriers by over 0.03 eV (+0.03 eV), and 1 more had a value in only one of the searches. Rearranged structures are only met by chance, and it met one over 0.1 eV below the usual search's lowest in none of those cases. In one its lowest site was 0.4 eV (15%) higher.", "In 5 random cases on sheets, a wider cell changed barriers by a mean of 0.01 eV (2% of their mean size) and at most 0.02 eV, and adsorption energies by a mean of 0.03 eV (1% of their mean size) and at most 0.08 eV. In 1 case the larger cell gave no barrier."], "meanings": "An adsorption energy is from the clean slab and the free atom, and is negative where the atom binds. A barrier for hopping is the highest saddle on the lowest route that was found from the adatom's lowest site to a copy of it, less that site's energy. A structure counts as rearranged, and not as a site, if an atom of the slab has left its place, or if the adatom lies over 2 Å below where it would touch the slab from above (by covalent radii).", "energies_eV": {"barrier for hopping, in the easiest direction": {"r²SCAN+rVV10": 0.324, "rev-vdW-DF2": 0.222, "PBEsol": 0.337, "HSE06": 0.236}, "adsorption energy": {"r²SCAN+rVV10": -1.78, "rev-vdW-DF2": -1.4, "PBEsol": -1.797, "HSE06+D3(BJ)": -1.463}}, "agreement_between_methods": ["The barrier for hopping spans 0.115 eV among these 4 methods, or 41% of their mean size.", "The adsorption energy spans 0.397 eV among these 4 methods, or 25% of their mean size.", "They agree on the sign of each energy that more than one of them gives."], "rates_per_second": {"about": "At 25, 100, 250 and 400 °C, for crossing one copy of that saddle from the site that its barrier counts from, by transition-state theory with no tunnelling or recrossing. Every method takes r²SCAN+rVV10's prefactors, which treat the adatom alone, on a held slab, as a quantum harmonic oscillator. The prefactors haven't been checked against measurements, and an error of 0.1 eV in a barrier changes a rate 49-fold at 25 °C and 5.6-fold at 400 °C.", "hopping, in the easiest direction": {"prefactor": "4.5e12, 4.5e12, 4.4e12, 4.4e12 (from vibrations of 4.2, 4.2 and 4.7 THz at the site, and 4.3 and 4.4 THz across the saddle)", "r²SCAN+rVV10": "1.5e7, 1.9e8, 3.4e9, 1.7e10", "rev-vdW-DF2": "8.0e8, 4.5e9, 3.2e10, 9.7e10", "PBEsol": "9.1e6, 1.3e8, 2.5e9, 1.3e10", "HSE06": "4.6e8, 2.9e9, 2.4e10, 7.6e10", "fastest_over_slowest": "88, 36, 13, 7.3"}}, "routes_in_r²SCAN+rVV10": {"barrier for hopping, in the easiest direction": "Routes of this height span the whole plane. On the corrected potential one of them has 2 moves, of 1.8 and 1.8 Å, and advances by (3.2, 0.0) Å."}, "sites_and_saddles_in_r²SCAN+rVV10": {"lowest site": {"place": "the site above Mo", "nearest_neighbours_A": "3 S at 2.23, 1 Mo at 2.78", "height_over_the_clean_slab's_outermost_atom_A": 1.24, "most_displaced_atom_of_the_slab": "S, by 0.07 Å", "adatom's_Bader_charge_e": 0.44, "adatom's_Hirshfeld_moment_muB": 0.27, "cell's_moment_muB": 1.0, "highest_filled_and_lowest_empty_level_at_the_sampled_k_points_from_the_vacuum_eV": {"r²SCAN+rVV10": [-4.4, -4.04], "HSE06+D3(BJ)": [-4.33, -3.7]}, "atoms_around_the_adatom_A": "Cu 0.00 0.00 0.00; S -1.63 0.94 -1.19; S 1.63 0.94 -1.19; S 0.00 -1.88 -1.19; Mo 0.00 0.00 -2.78; S 0.00 3.68 -1.23; S -3.19 -1.84 -1.23; S 3.19 -1.84 -1.23"}, "saddle of the hop": {"energy_over_the_lowest_site_eV": 0.324, "place": "0.8 Å from a hexagon's centre", "nearest_neighbours_A": "2 S at 2.21", "height_over_the_clean_slab's_outermost_atom_A": 1.53, "most_displaced_atom_of_the_slab": "S, by 0.05 Å", "adatom's_Bader_charge_e": 0.39, "adatom's_Hirshfeld_moment_muB": 0.31, "cell's_moment_muB": 1.0, "highest_filled_and_lowest_empty_level_at_the_sampled_k_points_from_the_vacuum_eV": {"r²SCAN+rVV10": [-4.46, -4.09], "HSE06+D3(BJ)": [-4.31, -3.72]}, "adatom's_rough_share_of_the_motion_along_the_path": 0.97, "atoms_around_the_adatom_A": "Cu 0.00 0.00 0.00; S -0.72 1.46 -1.49; S 0.90 -1.35 -1.49; S -2.27 -1.31 -1.51; Mo 0.89 0.51 -3.06; S 2.49 1.44 -1.51; Mo -2.28 0.52 -3.07; Mo -0.69 -2.23 -3.07"}, "other site 1": {"energy_over_the_lowest_site_eV": 0.188, "place": "a hexagon's centre", "nearest_neighbours_A": "3 S at 2.26", "height_over_the_clean_slab's_outermost_atom_A": 1.36, "most_displaced_atom_of_the_slab": "S, by 0.06 Å", "adatom's_Bader_charge_e": 0.46, "adatom's_Hirshfeld_moment_muB": 0.23, "cell's_moment_muB": 1.0, "highest_filled_and_lowest_empty_level_at_the_sampled_k_points_from_the_vacuum_eV": {"r²SCAN+rVV10": [-4.41, -4.13]}, "atoms_around_the_adatom_A": "Cu 0.00 0.00 0.00; S 1.60 -0.93 -1.30; S 0.00 1.85 -1.30; S -1.60 -0.93 -1.30; Mo 0.00 -1.83 -2.88; Mo 1.59 0.92 -2.88; Mo -1.59 0.92 -2.88; S 0.00 -3.68 -1.35; S 3.19 1.84 -1.35; S -3.19 1.84 -1.35"}}, "clean_surface": {"band_edges_on_a_Γ_centred_3x3_mesh_from_the_vacuum_eV": {"r²SCAN+rVV10": [-6.16, -4.39], "HSE06+D3(BJ)": [-6.38, -4.23]}, "the_same_at_the_k_points_of_the_adatom's_runs,_which_can_miss_the_edges": {"r²SCAN+rVV10": [-6.16, -4.21], "HSE06+D3(BJ)": [-6.42, -4.01]}}, "free_atom": {"moment_muB": {"r²SCAN+rVV10": 1.0, "rev-vdW-DF2": 1.0, "PBEsol": 1.0, "HSE06+D3(BJ)": 1.0}}, "run_times": ["r²SCAN+rVV10 scan of a sheet's lattice constant in the DFT code (3 atoms): 13 s on 8 vCPUs (AMD EPYC).", "r²SCAN+rVV10 relaxation of a clean slab (48 atoms): 111 s on 16 vCPUs (AMD EPYC).", "search for sites and paths on the learned potential PET-MAD-S v1.6.0 (49 atoms): 53 s on 8 vCPUs (AMD EPYC).", "r²SCAN+rVV10 single points that steer the search in the DFT code, 3 runs (49 atoms): 32 to 39 s each on 16 vCPUs (AMD EPYC).", "search for sites and paths on the learned potential PET-MAD-S v1.6.0, corrected to the DFT points so far, 5 runs (49 atoms): 46 to 127 s each on 8 vCPUs (AMD EPYC).", "r²SCAN+rVV10 points that settle a minimum, and its search for lower states, in the DFT code, 2 runs (49 atoms): 132 to 179 s each on 16 vCPUs (AMD EPYC).", "r²SCAN+rVV10 points that settle a saddle, and its search for lower states, in the DFT code (49 atoms): 505 s on 16 vCPUs (AMD EPYC).", "r²SCAN+rVV10 single point of a clean slab, with the search for lower states, in the DFT code (48 atoms): 105 s on 16 vCPUs (AMD EPYC).", "r²SCAN+rVV10 states of a free atom in the DFT code (1 atoms): 31 s on 8 vCPUs (AMD EPYC).", "r²SCAN+rVV10 single point of a clean slab, for its band edges, in the DFT code (48 atoms): 6 s on one H200.", "r²SCAN+rVV10 single points for the adatom's vibrations in the DFT code, 2 runs (49 atoms): 107 to 120 s each on 16 vCPUs (AMD EPYC).", "rev-vdW-DF2 scan of a sheet's lattice constant in the DFT code (3 atoms): 16 s on 8 vCPUs (AMD EPYC).", "rev-vdW-DF2 relaxation of a clean slab, 2 runs (48 atoms): 12 to 43 s each on 16 vCPUs (AMD EPYC).", "rev-vdW-DF2 single point of a clean slab, with the search for lower states, in the DFT code (48 atoms): 37 s on 16 vCPUs (AMD EPYC).", "rev-vdW-DF2 states of a free atom in the DFT code (1 atoms): 23 s on 8 vCPUs (AMD EPYC).", "rev-vdW-DF2 points that settle a minimum, and its search for lower states, in the DFT code, 2 runs (49 atoms): 107 to 132 s each on 16 vCPUs (AMD EPYC).", "rev-vdW-DF2 points that settle a saddle, and its search for lower states, in the DFT code (49 atoms): 267 s on 16 vCPUs (AMD EPYC).", "PBEsol scan of a sheet's lattice constant in the DFT code (3 atoms): 12 s on 8 vCPUs (AMD EPYC).", "PBEsol relaxation of a clean slab, 2 runs (48 atoms): 7 to 41 s each on 16 vCPUs (AMD EPYC).", "PBEsol single point of a clean slab, with the search for lower states, in the DFT code (48 atoms): 29 s on 16 vCPUs (AMD EPYC).", "PBEsol states of a free atom in the DFT code (1 atoms): 11 s on 8 vCPUs (AMD EPYC).", "PBEsol points that settle a minimum, and its search for lower states, in the DFT code, 2 runs (49 atoms): 87 to 122 s each on 16 vCPUs (AMD EPYC).", "PBEsol points that settle a saddle, and its search for lower states, in the DFT code (49 atoms): 120 s on 16 vCPUs (AMD EPYC).", "HSE06+D3(BJ) single point of a clean slab, with the search for lower states, in the DFT code (48 atoms): 26 s on one H100.", "HSE06+D3(BJ) states of a free atom in the DFT code (1 atoms): 22 s on 8 vCPUs (AMD EPYC).", "HSE06+D3(BJ) single point of a clean slab, for its band edges, in the DFT code (48 atoms): 9 s on one H100.", "HSE06+D3(BJ) single points, with the search for lower states, in the DFT code (49 atoms): 59 s on one H200."]}